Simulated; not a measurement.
{"formula": "C26H48Cl2P2Pd", "space_group": "P1", "property": "effective masses", "method": {"name": "r²SCAN+rVV10 without spin–orbit coupling or phonons, as the bare bands' conductivity masses, averaged over each edge's carriers at 300 K", "program": "The DFT code and BoltzTraP2 26.3.1"}, "notes": ["A carrier's mass is the harmonic mean over directions.", "The distance to the next band is the least at one k-point, among the states within 0.1 eV of the edge.", "A density-of-states mass gives the effective density of states at 300 K, and can lie under the conductivity mass where a band isn't parabolic.", "Values are capped at 50 mₑ. A heavier mass is only rough, and the interpolation's noise can make it far too light.", "Coordinates of k are in the reciprocal axes of the conventional cell.", "The remaining notes are on the crystal's structure and ground state.", "In a crystal of molecules, the gap in r²SCAN+rVV10 was typically 35 to 45% narrower than by G₀W₀ in our tests."], "structure": {"cell": {"a": 7.286, "b": 9.201, "c": 10.705, "alpha": 94.21, "beta": 108.22, "gamma": 100.04}, "sites": [["Pd", "1a", 0.0006, 0.0037, 0.0005], ["C", "1a", 0.0304, 0.3908, 0.2005], ["C", "1a", 0.0462, 0.8363, 0.5873], ["C", "1a", 0.083, 0.2171, 0.6678], ["C", "1a", 0.1205, 0.7067, 0.1691], ["C", "1a", 0.1787, 0.3564, 0.6238], ["C", "1a", 0.201, 0.5003, 0.3034], ["C", "1a", 0.2337, 0.1686, 0.7836], ["C", "1a", 0.2687, 0.4833, 0.7387], ["C", "1a", 0.2847, 0.6273, 0.2397], ["C", "1a", 0.3255, 0.2961, 0.8995], ["C", "1a", 0.3425, 0.9961, 0.3788], ["C", "1a", 0.342, 0.8076, 0.9979], ["C", "1a", 0.3596, 0.9153, 0.8991], ["C", "1a", 0.4103, 0.9865, 0.2569], ["C", "1a", 0.4187, 0.4358, 0.8547], ["C", "1a", 0.4872, 0.1428, 0.2297], ["C", "1a", 0.51, 0.0837, 0.4997], ["C", "1a", 0.5877, 0.2388, 0.4732], ["C", "1a", 0.6539, 0.2292, 0.3517], ["C", "1a", 0.6763, 0.6571, 0.5994], ["C", "1a", 0.7605, 0.6195, 0.4902], ["C", "1a", 0.8386, 0.7399, 0.7256], ["C", "1a", 0.8689, 0.4688, 0.1262], ["C", "1a", 0.8804, 0.7579, 0.4615], ["C", "1a", 0.9509, 0.5977, 0.0631], ["C", "1a", 0.9589, 0.8781, 0.6945], ["P", "1a", 0.1397, 0.9965, 0.8424], ["P", "1a", 0.2175, 0.8746, 0.1091], ["H", "1a", 0.0202, 0.1288, 0.5831], ["H", "1a", 0.0689, 0.3889, 0.5407], ["H", "1a", 0.0586, 0.7502, 0.2413], ["H", "1a", 0.0851, 0.3375, 0.1281], ["H", "1a", 0.1338, 0.9344, 0.5659], ["H", "1a", 0.1461, 0.7606, 0.6228], ["H", "1a", 0.1496, 0.5135, 0.771], ["H", "1a", 0.1504, 0.5473, 0.381], ["H", "1a", 0.2089, 0.3198, 0.9376], ["H", "1a", 0.215, 0.0497, 0.3571], ["H", "1a", 0.2949, 0.3305, 0.5862], ["H", "1a", 0.2508, 0.6992, 0.9471], ["H", "1a", 0.3179, 0.4435, 0.3532], ["H", "1a", 0.2928, 0.8848, 0.4011], ["H", "1a", 0.3542, 0.1408, 0.7512], ["H", "1a", 0.3376, 0.5826, 0.7065], ["H", "1a", 0.3456, 0.5816, 0.1673], ["H", "1a", 0.3648, 0.202, 0.2031], ["H", "1a", 0.3888, 0.8634, 0.8139], ["H", "1a", 0.4068, 0.7051, 0.3145], ["H", "1a", 0.4367, 0.2622, 0.9805], ["H", "1a", 0.4614, 0.09, 0.5864], ["H", "1a", 0.4804, 0.5257, 0.9384], ["H", "1a", 0.4854, 1.0082, 0.9452], ["H", "1a", 0.4696, 0.302, 0.4554], ["H", "1a", 0.4879, 0.7912, 0.0561], ["H", "1a", 0.5332, 0.9276, 0.2767], ["H", "1a", 0.5432, 0.4131, 0.8247], ["H", "1a", 0.5421, 0.135, 0.146], ["H", "1a", 0.5683, 0.7276, 0.5645], ["H", "1a", 0.6312, 0.0235, 0.5247], ["H", "1a", 0.5968, 0.5555, 0.6218], ["H", "1a", 0.7062, 0.3403, 0.3304], ["H", "1a", 0.6422, 0.5634, 0.3999], ["H", "1a", 0.708, 0.2994, 0.5606], ["H", "1a", 0.7785, 0.1725, 0.3709], ["H", "1a", 0.754, 0.3881, 0.0495], ["H", "1a", 0.7747, 0.7729, 0.8005], ["H", "1a", 0.7849, 0.8355, 0.4222], ["H", "1a", 0.8004, 0.5128, 0.1948], ["H", "1a", 0.8352, 0.6564, 0.0148], ["H", "1a", 0.8567, 0.5403, 0.522], ["H", "1a", 0.8561, 0.9514, 0.657], ["H", "1a", 0.9359, 0.6648, 0.7682], ["H", "1a", 0.9414, 0.7286, 0.3843], ["H", "1a", 0.9612, 0.2398, 0.7], ["H", "1a", 0.9698, 0.3002, 0.246], ["H", "1a", 1.0031, 0.5518, 0.9859], ["Cl", "1a", 0.7816, 0.1468, 0.8738], ["Cl", "1a", 0.8432, 0.9744, 0.1646]], "relaxed_in": "r²SCAN+rVV10", "starting_structure": "a measured one from the Crystallography Open Database"}, "values": {"electron_mass_mₑ": 4.7, "electron_masses_by_direction_mₑ": {"along a": 1.6, "at 8° from the normal to the ab plane": 31, "normal to the ac plane": "over 50"}, "electron_density_of_states_mass_mₑ": 6.3, "effective_density_of_conduction_states_at_300_K_per_cm3": 3.9e+20, "conduction_bottom_at": "zone-boundary point k = (0, 0.5, −0.5)", "distance_to_the_next_conduction_band_eV": 1.3, "hole_mass_mₑ": 16, "hole_masses_by_direction_mₑ": {"along a": 5.5, "at 20° from [01−1]": "over 50", "at 16° from [111]": "over 50"}, "hole_density_of_states_mass_mₑ": 10, "effective_density_of_valence_states_at_300_K_per_cm3": 7.9e+20, "valence_top_at": "zone-boundary point k = (0.5, 0, −0.5)", "distance_to_the_next_valence_band_eV": 0.11}, "ground_state": {"method": "r²SCAN+rVV10", "program": "dft", "energy_above_hull_meV_per_atom": 45, "magnetic_order": "none"}, "notes_on_the_results": {"notes": ["Electrons, whose edge lies at the zone-boundary point k = (0, 0.5, −0.5): 1.64 mₑ along a, 31.0 at 8° from the normal to the ab plane and 780 normal to the ac plane, with a harmonic mean of 4.66. Their density-of-states mass, with all bands and valleys, is 6.27 mₑ. At the edge's own wavevector, the next band lies 1.49 eV higher. Among the states within 0.1 eV of the edge, that vertical distance falls to about 1.30 eV.", "Holes, whose edge lies at the zone-boundary point k = (0.5, 0, −0.5): 5.48 mₑ along a, 240 at 20° from [01−1] and 430 at 16° from [111], with a harmonic mean of 15.9. Their density-of-states mass, with all bands and valleys, is 9.95 mₑ. At the edge's own wavevector, the next band lies 0.14 eV lower. Among the states within 0.1 eV of the edge, that vertical distance falls to about 0.11 eV.", "The remaining notes are on the crystal's structure and ground state.", "Its volume ends 5% smaller than in the measured structure from which it began. The calculation leaves out thermal and zero-point expansion."], "on_the_method": {"known_error": "We have no test on crystals of molecules or on bands as narrow as its electrons' and holes', whose masses depend strongly on the functional, and whose real carriers often hop as small polarons."}}, "run_times": {"this_property": ["r²SCAN+rVV10 single point with band energies, 4 runs (79 atoms, 18 k-points): from 54 s (bands at 46 k-points) to 3.2 min (bands at 297 k-points) on 16 vCPUs, summing to 8.0 min.", "BoltzTraP2, band interpolation and Boltzmann transport (79 atoms, 6 bands, 303 irreducible k-points): 3 s on 4 vCPUs (AMD EPYC).", "Together these used 2.1 vCPU-hours."]}}